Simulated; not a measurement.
{"formula": "Bi3(TeO6)(BO3)", "space_group": "P6_3", "property": "point defect", "of": {"defect": "Te on Bi's site"}, "method": {"name": "HSE06 supercell at one k-point, with the atoms held where r²SCAN left them after a search in PBEsol, and corrected for its size", "program": "VASP 6.6.1, with our DFT code for the band gap and the permittivities, and pydefect 0.10.1 for the correction", "known_error": "This sort of defect wasn't checked systematically, but donors' levels deeper than 0.1 eV were 0.3 eV from measured ones on average, and anion vacancies' 0.5 eV."}, "notes": ["Charges from +1 to −3 were calculated, in a supercell of 84 atoms whose images lie 10.6 Å apart. There, at one mean-value k-point, away from Γ, VASP relaxed 19 defect structures with PBEsol, and then, with r²SCAN, the best at each charge that the defect held. A relaxation stops, often at its first step in the second functional, once it is predicted to gain under 4 meV more in the first or 8 meV in the second, and that gain is counted. One that runs out of steps may have up to 50 meV left. The size correction (after Kumagai and Oba) uses a static permittivity of 18 to 44 by axis.", "Only the nearest neighbours are listed, so longer bonds may be left out.", "In such a compound of Bi, HSE06's gap may be too wide as well as too narrow, and the levels' depths err with it.", "The remaining notes are on the crystal's structure and ground state.", "With spin–orbit coupling a gap in r²SCAN is usually too narrow, so it needn't be nearer the real one than the gap without."], "structure": {"cell": {"a": 8.798, "c": 5.87}, "sites": [["Bi", "6c", 0.0491, 0.3466, 0], ["B", "2a", 0, 0, 0.1851], ["Te", "2b", "1/3", "2/3", 0.5275], ["O", "6c", 0.079, 0.1799, 0.6798], ["O", "6c", 0.1249, 0.5842, 0.7161], ["O", "6c", 0.2141, 0.7538, 0.3395]], "relaxed_in": "r²SCAN", "starting_structure": "a measured one from the Crystallography Open Database"}, "values": {"host_band_gap_eV": 4.03, "stable_charges": [1, -3], "transition_levels": [{"charges": "+1/-3", "above_valence_band_eV": 2.84, "below_conduction_band_eV": 1.19}]}, "ground_state": {"method": "r²SCAN", "program": "our DFT code", "energy_above_hull_meV_per_atom": 0, "magnetic_order": "none"}, "notes_on_the_results": {"notes": ["VASP then ran HSE06 on five of the defect's structures and on the perfect cell, with the atoms held. Those are the states that were stable in r²SCAN or might become so, and the hybrid hasn't tested any other charge. The valence-band top is the perfect cell's highest level, moved by r²SCAN's step from its k-point to the true top, and the gap of 4.0 eV is HSE06's by our DFT code. These values leave out spin–orbit coupling, which narrows the ground state's gap by 0.45 eV.", "As the Fermi level rises through the gap, the defect's charge goes from +1 to −3. (+1/−3) lies 2.84 eV above the valence-band top and 1.19 eV below the conduction-band bottom. It takes more than one electron at once (negative U), and there the charge 0 lies 0.27 eV higher, −1 lies 0.14 eV higher and −2 lies 0.51 eV higher.", "Counting from the valence-band top, the study from r²SCAN's energies, in the same gap, has (+1/−3) at 2.80 eV.", "At a charge of +1, it has 6 O at 1.96 to 2.57 Å, where Bi had 6 O at 2.23 to 2.50 Å. At a charge of −3, it has 4 O at 1.90 to 2.63 Å, where Bi had 6 O at 2.23 to 2.50 Å (of which 2 O are now 2.65 to 3.02 Å away), and lies 0.4 Å off the site, and one O atom has moved 1.3 Å off its site.", "The remaining notes are on the crystal's structure and ground state.", "Without spin–orbit coupling, a wide gap in r²SCAN of an oxide of Bi is typically within about 10% of the measured edge of absorption."]}, "run_times": {"this_property": ["Our DFT code, HSE06 single point with band energies (28 atoms, 36 k-points, bands at 4 k-points): 3.6 min on 16 vCPUs (AMD EPYC).", "Our DFT code, r²SCAN single point with band energies (28 atoms, 80 k-points, bands at 4 k-points): 34 s on 4 vCPUs (AMD EPYC).", "Our DFT code, r²SCAN DFPT Γ-point phonons, permittivity and Born charges with their ground state (28 atoms, 36 k-points, further k-points of its own for the field's response): 1.8 min on 16 vCPUs (AMD EPYC).", "pydefect, finite-size charge corrections, 24 runs: 2 to 4 s each on 4 vCPUs, summing to 68 s.", "Its runs, timed or not, include those on the perfect crystal, and the semilocal search for the defect's structures."]}}